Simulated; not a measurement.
{"formula": "NiCoCl4", "space_group": "P2/m", "property": "refractive index and optical absorption", "method": {"name": "r²SCAN+U+rVV10 by independent particles, moved to HSE06's gap, without excitons, local fields, phonons or spin–orbit coupling", "program": "dft", "known_error": "We have no test on magnets, and in our tests on 54 other crystals with direct gaps over 1.2 eV, it missed the refractive index measured below the gap by 3% on average."}, "notes": ["In a magnet one shift for all transitions is crude, and those within an ion's own shell, which colour many such crystals, are missing. Local fields would lower the index and the absorption most for light polarised perpendicular to its layers. In our tests on four layered semiconductors, that index less the one within the layers was 0.2 to 0.6 too high, so a large birefringence may be half the real one, and a small one many times too small or of the wrong sign.", "The onsets share the error of HSE06's gap. In our tests on 44 magnetic insulators of 3d metals, HSE06 missed the measured gap, mostly an edge of absorption, by 0.7 eV on average, and was usually too wide.", "The remaining notes are on the crystal's structure and ground state.", "In our tests on five chlorides and bromides, the gap in r²SCAN with a U was up to 1.5 eV too narrow.", "r²SCAN+U+rVV10 can choose the wrong magnetic order, or give one to a crystal that really has none."], "structure": {"cell": {"a": 6.092, "b": 3.507, "c": 6.09, "beta": 109.51}, "sites": [["Ni", "1a", 0, 0, 0], ["Co", "1e", 0.5, 0.5, 0], ["Cl", "2m", 0.2513, 0, 0.7682], ["Cl", "2n", 0.2396, 0.5, 0.2313]], "relaxed_in": "r²SCAN+U+rVV10 (U = 2.4 eV on Ni and 2.3 eV on Co)", "starting_structure": "a calculated one from the Alexandria database"}, "values": {"refractive_index_at_long_wavelengths": 1.9, "electronic_permittivity": 3.61, "refractive_index_at_589_nm": 1.94, "refractive_index_at_589_nm_by_polarisation": {"perpendicular to the ab plane": 1.89, "along a": 1.96, "along b": 1.96}, "birefringence_at_long_wavelengths": 0.068, "birefringence_at_589_nm": 0.076, "abbe_number": 32, "onset_of_direct_absorption_at_1_per_μm_eV": 4.5, "onset_above_band_gap_eV": 0.35, "onset_of_direct_absorption_at_10_per_μm_eV": 4.7, "direct_absorption_at_589_nm_per_μm": 0, "efficiency_of_an_ideal_solar_cell_0.5_μm_thick_by_direct_absorption_percent": 0.0}, "ground_state": {"method": "r²SCAN+U+rVV10", "program": "dft", "energy_above_hull_meV_per_atom": 2, "magnetic_order": "antiferromagnetic"}, "notes_on_the_results": {"notes": ["Every transition is moved up by 1.05 eV, which makes the least direct gap 4.17 eV, as in HSE06. The band gap in HSE06 is 4.15 eV, and without phonons nothing is absorbed between the two.", "The transition across r²SCAN+U+rVV10's least direct gap is forbidden or nearly so: its Kane energy 2|p|²/m is under 0.01 eV. No transition at that point up to 3.0 eV higher has a mean Kane energy of 1 eV.", "Direct absorption that is under 1 per μm, but can still matter in a thick piece, begins at the least direct gap of 4.17 eV.", "The polarisations' onsets lie close together: their spread, from where one reaches 1 per μm to where all do, is 0.05 eV.", "Up to 11 eV, the mean ε₂, smoothed by 0.1 eV, has peaks of 1.5 at 4.9 eV, 2.2 at 6.3 eV and 6.2 at 9.5 eV."]}, "run_times": {"this_property": ["HSE06 single point with band energies (12 atoms, 30 k-points, bands at 10 k-points, spin-polarised): 44 s on 16 vCPUs (Intel Xeon).", "r²SCAN+U+rVV10 single point with independent-particle optics (12 atoms, 162 k-points, 131 bands, k·p interpolation between the k-points, spin-polarised): 57 s on 16 vCPUs (Intel Xeon).", "r²SCAN+U+rVV10 single point with independent-particle optics (12 atoms, 162 k-points, 1 k-point for the optics, 43 empty bands, spin-polarised): 38 s on 16 vCPUs (Intel Xeon).", "Together these used 37 vCPU-minutes."]}}